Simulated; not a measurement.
{"formula": "NaSn3P3", "space_group": "Pmc2_1", "property": "relaxed structure and formation energy", "method": {"name": "r²SCAN+rVV10", "program": "dft"}, "notes": ["A learned potential took the relaxation's first steps, and DFT finished it. No distortion of lower symmetry was looked for, except any that an order of spins or orbitals brings, so the crystal may be unstable against one.", "The values with spin–orbit coupling rest on a further run, with no atom moved. All the others leave it out.", "The hull is built from a list of measured and predicted phases of these elements, in the same method. Most of those were relaxed by a learned potential and then loosely by DFT, which in a few left the potential's cell as it was.", "A label such as Sn1 counts that element's sites, in the structure's order.", "The formation energy is relative to bcc Na, grey Sn and black P (measured enthalpies usually start from red P or else from white P, which lies higher).", "Our list of phases has no other structure of this formula, so none was compared.", "The gap in r²SCAN+rVV10 is typically 20 to 30% too narrow, by our tests."], "structure": {"cell": {"a": 3.887, "b": 8.624, "c": 10.995}, "sites": [["Na", "2a", 0, 0.1475, 0], ["Sn", "2a", 0, 0.1685, 0.2854], ["Sn", "2a", 0, 0.4962, 0.3596], ["Sn", "2b", 0.5, 0.2977, 0.5968], ["P", "2a", 0, 0.2495, 0.7381], ["P", "2b", 0.5, 0.0953, 0.4326], ["P", "2b", 0.5, 0.4328, 0.0055]], "relaxed_in": "r²SCAN+rVV10", "before_relaxation": {"source": "a calculated one, made by putting other elements into a structure from the Materials Project or the Crystallography Open Database and relaxing it with the learned potential PET-OMat", "space_group": "Pmc2_1", "cell": {"a": 3.942, "b": 8.873, "c": 11.154}, "sites": [["Na", "2a", 0, 0.1506, 0], ["Sn", "2a", 0, 0.1639, 0.2892], ["Sn", "2a", 0, 0.4887, 0.3575], ["Sn", "2b", 0.5, 0.3012, 0.5968], ["P", "2a", 0, 0.2597, 0.7384], ["P", "2b", 0.5, 0.0969, 0.4374], ["P", "2b", 0.5, 0.4381, 0.0001]]}}, "values": {"formation_energy_eV_per_atom": -0.214, "energy_above_hull_meV_per_atom": 16, "cohesive_energy_eV_per_atom": 3.38, "band_gap_eV": 1.26, "gap_is_direct": false, "least_direct_gap_eV": 1.61, "density_g_per_cm3": 4.25, "volume_Å3_per_atom": 26.32, "magnetic_order": "none", "formation_energy_with_spin_orbit_eV_per_atom": -0.211, "band_gap_with_spin_orbit_eV": 1.26, "least_direct_gap_with_spin_orbit_eV": 1.6, "dimensions_of_bonding": 3, "is_polar": true, "nearest_neighbours_Å": {"Sn–P": 2.51, "Na–P": 2.95}, "neighbours": {"Na": "5 P (2 at 2.95, 1 at 3.01 and 2 at 3.14 Å) and 1 Sn at 3.14 Å", "Sn1": "2 P at 2.61 Å (96° apart), 1 Sn at 2.94 Å and 1 Na at 3.14 Å [1 more P at 3.64 Å]", "Sn2": "3 P (1 at 2.57 and 2 at 2.59 Å) and 1 Sn at 2.94 Å [SnP₃, with angles of 97°]", "Sn3": "4 P (1 at 2.51, 2 at 2.52 and 1 at 2.53 Å) [SnP₄ tetrahedron, angles 101 to 113°]", "P1": "3 Sn (2 at 2.52 and 1 at 2.57 Å) and 1 Na at 3.01 Å", "P2 and P3": "3 Sn at 2.51 to 2.61 Å and 2 Na at 2.95 to 3.14 Å"}, "shortest_distances_of_other_pairs_Å": {"Na–Na": 3.89}, "lowest_mixture_of_other_formulas": [{"formula": "NaSn2P2", "space_group": "R-3m", "share_of_atoms": 0.714, "formation_energy_eV_per_atom": -0.296, "structure_is_by_analogy": true}, {"formula": "SnP", "space_group": "P-3", "share_of_atoms": 0.286, "formation_energy_eV_per_atom": -0.064, "structure_is_from": "our own calculations"}], "energy_above_that_mixture_meV_per_atom": 16}, "notes_on_the_results": {"notes": ["Through its 5 P, Na shares a face with 1 Sn, edges with 2 Na and 1 Sn, and corners with 10 Sn. Through its 2 P, Sn1 shares an edge with 1 Na, and corners with 2 Na and 4 Sn (Sn–P–Sn 96 to 106°). Through its 3 P, Sn2 shares a face with 1 Na, and corners with 2 Na and 6 Sn (Sn–P–Sn 92 to 100°). Through its 4 P, Sn3 shares corners with 6 Na and 8 Sn (Sn–P–Sn 92 to 106°).", "The relaxed crystal is itself among the listed phases, one built by analogy with a form of NaGe₃P₃.", "No moments survive from a start with parallel spins.", "The band gap is indirect, from the zone-boundary point k = (0, 0, 0.5) to the zone-boundary point k = (0.5, 0, 0). The least direct gap lies at a point near k = (0, 0.11, 0.33). Here k is in the reciprocal axes of the conventional cell."], "on_the_method": {"known_error": "On compounds with a large volume per atom in our tests, it missed measured formation enthalpies by 0.06 eV per atom and volumes by 1.7% on average. Its competing phases and elements may have used any of our builds. Put on one zero, their energies agreed within 0.13 meV per atom in nine of ten, but about one magnetic run in fifty ended in another state."}}, "run_times": {"relaxation_and_ground_state": ["The learned potential PET-MAD, first guess at the structure, which DFT may not use (14 atoms): 11 s on 4 vCPUs (AMD EPYC).", "r²SCAN+rVV10 single point, 3 runs (14 atoms): from 5 s (16 k-points) to 13 s (120 k-points) on 4 vCPUs (AMD EPYC), summing to 31 s.", "r²SCAN+rVV10 relaxation (14 atoms, 24 k-points, 9 steps): 23 s on 4 vCPUs (AMD EPYC).", "r²SCAN+rVV10 single point with band energies (14 atoms, 36 k-points, bands at 68 k-points): 22 s on 16 vCPUs (Intel Xeon).", "r²SCAN+rVV10 single point with band energies, 3 runs (14 atoms, 36 k-points): from 7 s (bands at 5 k-points) to 12 s (bands at 21 k-points) on 4 vCPUs (AMD EPYC), summing to 30 s.", "r²SCAN+rVV10+SOC single point with band energies (14 atoms, 16 k-points, bands at 14 k-points): 18 s on 16 vCPUs (Intel Xeon).", "Together these used 17 vCPU-minutes."]}}